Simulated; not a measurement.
{"formula": "CaS", "space_group": "Fm-3m", "property": "the electronic and static permittivities, Born charges and optical vibrations at Γ", "method": {"name": "the dielectric response, starting from the crystal as relaxed in HSE06+D3", "program": "our DFT code", "run_in": "HSE06+D3", "as_run": ["Our DFT code calculated the response to a field and the vibrations at Γ by perturbation theory in HSE06+D3, for the relaxed crystal."], "by_quantity": ["birefringence: HSE06+D3, of the electrons alone, at long wavelengths; in size", "refractive index: HSE06+D3, of the electrons alone, at long wavelengths"], "in_general": "Perturbation theory gives the electronic permittivity and, except in most magnets, the Born charges. Where it can't take the ground state's functional, another stands in. Harmonic vibrations give the ions' part. Against measurements, r²SCAN's electronic permittivity was typically 5% off (HSE06's 2%), at worst 31% high or 66% low, and the top frequency 3%. Across 120 crystals, r²SCAN's static permittivity was typically 4% off below 20, and 21% above. Our DFT code gives the electrons' response and force constants. A repeat uses VASP. Our own scripts take slopes where runs give only forces or Berry phases, impose symmetry and sum rules, find the modes, and apply Gonze and Lee's formulas."}, "notes": ["Our DFT code calculated the response to a field and the vibrations at Γ by perturbation theory in HSE06+D3, for the relaxed crystal."], "values": {"electronic_permittivity": 4.54, "static_permittivity": 9.8, "refractive_index": 2.13, "birefringence": 0, "lowest_optical_vibration_at_Γ_in_cm⁻¹": 249, "highest_vibration_at_Γ_without_the_longitudinal_shift_in_cm⁻¹": 249, "highest_vibration_at_Γ_with_the_longitudinal_shift_in_cm⁻¹": 367}, "structure": {"cell": {"a": 5.608}, "sites": [["Ca", "4a", 0, 0, 0], ["S", "4b", 0.5, 0.5, 0.5]], "relaxed_in": "HSE06+D3", "starting_structure": "a measured one from the Crystallography Open Database"}, "notes_on_the_results": {"notes": ["Electronic permittivity ε∞, with the ions held: 4.54. Well below the gap and above the vibrations, the mean gives a refractive index of 2.130.", "Born charges in e, as means over directions: Ca +2.29, S −2.29.", "Static permittivity, with the ions free and the cell held: 9.85. The ions' part comes from the vibration at 249 cm⁻¹, whose kinetic energy is 56% S and 44% Ca.", "Optical vibrations at Γ, without the longitudinal shift, in cm⁻¹: 249* (×3). Those marked * are infrared-active. With the field that a long polar wave brings, the highest frequency in any direction is 367 cm⁻¹."]}, "run_times": {"this_calculation": ["Our DFT code, HSE06+D3 DFPT Γ-point phonons with their ground state (2 atoms, 6×6×6 k-mesh): 35 s on 16 vCPUs (Intel Xeon).", "Our DFT code, HSE06 single point (2 atoms, 4×4×4 k-mesh): 3 s on 16 vCPUs (Intel Xeon).", "Our DFT code, HSE06 DFPT permittivity and Born charges with their ground state (2 atoms, 4×4×4 k-mesh, 4×4×4 k-mesh for the field's response in a reduced basis, 3×3×3 k-mesh for the exact exchange in that response): 26 s on 16 vCPUs (AMD EPYC).", "Together these used 17 vCPU-minutes."]}}